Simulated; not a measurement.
{"formula": "Ca4Ni2CuC5", "space_group": "C2/m", "property": "relaxed structure and formation energy", "method": {"name": "r²SCAN", "program": "dft", "known_error": "On alloys and other crystals with few anions or none in our tests, it missed measured formation enthalpies by 0.05 eV per atom and volumes by 1.5% on average. Its competing phases and elements may have used any of our builds. Put on one zero, their energies agreed within 0.13 meV per atom in nine of ten, but about one magnetic run in fifty ended in another state."}, "notes": ["A learned potential took the relaxation's first steps, and DFT finished it. No distortion of lower symmetry was looked for, except any that an order of spins or orbitals brings, so the crystal may be unstable against one.", "The hull is built from a list of measured and predicted phases of these elements, in the same method. Most of those were relaxed by a learned potential and then loosely by DFT, which in a few left the potential's cell as it was.", "In our tests the cohesive energies of 22 transition metals missed by 0.4 eV per atom on average, and a compound carries its elements' errors in proportion.", "The states at the Fermi level are averaged over about 0.1 eV.", "A label such as Ca1 counts that element's sites, in the structure's order.", "Our list of phases has no other structure of this formula, so none was compared."], "values": {"formation_energy_eV_per_atom": -0.229, "energy_above_hull_meV_per_atom": 24, "cohesive_energy_eV_per_atom": 5.2, "band_gap_eV": 0.0, "states_at_fermi_level_per_eV_per_atom": 0.18, "unenhanced_sommerfeld_coefficient_mJ_per_K2_per_mol_of_atoms": 0.42, "density_g_per_cm3": 3.52, "volume_Å3_per_atom": 15.79, "magnetic_order": "none", "dimensions_of_bonding": 3, "is_polar": false, "nearest_neighbours_Å": {"C–C": 1.29, "Ni–C": 1.8, "Cu–C": 1.91, "Ca–C": 2.54}, "neighbours": {"Ca1": "5 C (1 at 2.54, 2 at 2.70 and 2 at 2.83 Å) [2 more C at 3.41 Å]", "Ca2": "5 C (2 at 2.56, 1 at 2.58 and 2 at 2.76 Å)", "Ni": "2 C at 1.80 and 1.81 Å (174° apart) and 2 Cu at 2.63 Å", "Cu": "2 C at 1.91 Å (180° apart) and 4 Ni at 2.63 Å", "C1": "2 Ni at 1.81 Å, 2 Cu at 1.91 Å and 2 Ca at 2.58 Å", "C2": "1 C at 1.29 Å and 5 Ca (1 at 2.54, 2 at 2.70 and 2 at 2.76 Å)", "C3": "1 C at 1.29 Å, 1 Ni at 1.80 Å (C–C–Ni 166°) and 4 Ca (2 at 2.56 and 2 at 2.83 Å)"}, "shortest_distances_of_other_pairs_Å": {"Ca–Ni": 2.93, "Ca–Cu": 3.21, "Ca–Ca": 3.51, "Ni–Ni": 3.62, "Cu–Cu": 3.82}, "lowest_mixture_of_other_formulas": [{"formula": "Ca4Ni3C5", "space_group": "C2/m", "share_of_atoms": 0.667, "formation_energy_eV_per_atom": -0.264, "structure_is_from": "the Materials Project"}, {"formula": "Ca2C3", "space_group": "C2/m", "share_of_atoms": 0.232, "formation_energy_eV_per_atom": -0.28, "structure_is_from": "our own calculations"}, {"formula": "CaCu5", "space_group": "P6/mmm", "share_of_atoms": 0.097, "formation_energy_eV_per_atom": -0.115, "structure_is_from": "the Materials Project"}, {"formula": "CaCu", "space_group": "P2_1/m", "share_of_atoms": 0.005, "formation_energy_eV_per_atom": -0.108, "structure_is_from": "the Materials Project"}], "energy_above_that_mixture_meV_per_atom": 24}, "structure": {"cell": {"a": 11.11, "b": 3.821, "c": 9.702, "beta": 113.03}, "sites": [["Ca", "4i", 0.1011, 0, 0.3989], ["Ca", "4i", 0.2532, 0, 0.835], ["Ni", "4i", 0.4575, 0, 0.1623], ["Cu", "2a", 0, 0, 0], ["C", "2b", 0, 0.5, 0], ["C", "4i", 0.3259, 0, 0.3876], ["C", "4i", 0.3966, 0, 0.3086]], "relaxed_in": "r²SCAN", "before_relaxation": {"source": "a calculated one, made by putting other elements into a structure from the Materials Project or the Crystallography Open Database and relaxing it with the learned potential PET-OMat", "space_group": "C2/m", "cell": {"a": 11.15, "b": 3.825, "c": 9.812, "beta": 112.82}, "sites": [["Ca", "4i", 0.1026, 0, 0.3999], ["Ca", "4i", 0.2533, 0, 0.8349], ["Ni", "4i", 0.4594, 0, 0.1637], ["Cu", "2a", 0, 0, 0], ["C", "2b", 0, 0.5, 0], ["C", "4i", 0.3266, 0, 0.3888], ["C", "4i", 0.3972, 0, 0.3099]]}}, "notes_on_the_results": {"notes": ["Through its 5 C, Ca1 shares edges with 6 Ca, and corners with 6 Ca (Ca–C–Ca 91 to 179°). Through its 5 C, Ca2 shares edges with 4 Ca, and corners with 7 Ca (Ca–C–Ca 91 to 180°). That count leaves out Ni and Cu.", "The formation energy is relative to fcc Ca, ferromagnetic fcc Ni, fcc Cu and graphite.", "No lower state came from starting with parallel spins."]}, "run_times": {"relaxation_and_ground_state": ["r²SCAN single point, 2 runs (12 atoms): 10 s (180 k-points, light settings) and 13 s (48 k-points, spin-polarised) on 4 vCPUs.", "r²SCAN single point, 3 runs (12 atoms): from 9 s (180 k-points, spin-polarised, light settings) to 16 s (540 k-points) on 16 vCPUs (AMD EPYC), summing to 35 s.", "r²SCAN relaxation (12 atoms, 200 k-points, 6 steps): 15 s on 16 vCPUs (AMD EPYC).", "r²SCAN single point with band energies (12 atoms, 240 k-points, bands at 333 k-points): 29 s on 16 vCPUs (AMD EPYC).", "Together these used 23 vCPU-minutes."]}}